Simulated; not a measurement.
{"material": "amorphous SiO₂/largely crystalline HfO₂ with an oxide layer of 75% Ge and 25% Pr", "family": "dipole layers between amorphous silica and largely crystalline hafnia", "design": {"dopant": "Ge", "codopant": "Pr", "share": 25}, "added_cations_1e14_per_cm2": {"Ge": 5.44, "Pr": 1.81}, "method": "Learned potentials made this structure. NEP89 quenched the two films, and PET-MAD relaxed them, and then, with every mass set to 25 u, melted the middle of the stack at 5000 K, held it at 3200 K for 4.5 ps, cooled it to 1400 K in 9 ps and then to 100 K, and relaxed it. r²SCAN in our DFT code at 500 eV (PAW, Γ point, dipole correction) then relaxed it for up to 12 steps, towards 0.12 eV/Å. Atoms tagged 0 stayed where the potentials put them, and those tagged 2 moved as one body. The undoped stacks' and crystalline oxides' values were calculated beforehand in our DFT code, with the same PAW files. A threshold shift is the vacuum step of a blank, which is the same stack with a layer of HfO₂, less this stack's. The learned potential is poor for open 4f shells, so it melted La in place of Pr, and only the DFT relaxation tells the two apart. There Pr is trivalent, with its 4f electrons held in the core, so their levels are left out of the gap.", "check_against_measurements": "This method missed its check: for six elements, differences between mean shifts were 0.32 V off, where 0.25 was allowed and predicting no change gives 0.44. That supports a large change's direction, and not its size. The other quantities are unchecked. No measured shift was compared for Ge. No measured shift was compared for Pr.", "limits": "There is no silicon channel, gate metal or fixed charge, and the layer was put at the interface by hand. The potentials have no explicit long-range electrostatics. PET-MAD's energies favour large dipoles more than r²SCAN's do, so it probably exaggerates differences between layers. The slab's free faces can set its gap. The melt's height is fixed by an assumed volume for each oxide, which the added thickness mostly repeats.", "note": "This is one small glass. Its step scatters from glass to glass by 0.6 to 1.2 V, depending on the layer, so only the mean of many is a prediction. A state's shares are as our DFT code divides it among the atoms, and another division would give other shares.", "caution": "Some of these results are doubtful; see the notes after them.", "zero_of_the_shifts": "The blank only adds HfO₂ to HfO₂, which should shift nothing, yet its vacuum step lies 0.26 ± 0.05 V from that of the stack with no layer, for an unknown cause. So the zero of these shifts is unsure by about that much, and those from the blank were mostly more negative than the measured ones. This layer's mean shift is negative from the blank and positive from the stack with no layer, so the calculation doesn't show which way it moves a threshold.", "threshold_shift_of_all_cells_V": {"mean": -0.194, "standard_error": 0.071, "cells": 126, "mean_from_the_stack_with_no_layer": 0.079}, "r2SCAN": {"vacuum_step_hafnia_less_silica_eV": -0.431, "slab_gap_eV": 3.745, "highest_filled_state_shares": {"Si": 0.0, "O": 0.95, "Hf": 0.05, "Ge": 0.0, "Pr": 0.0}, "lowest_empty_state_shares": {"Si": 0.09, "O": 0.63, "Hf": 0.05, "Ge": 0.21, "Pr": 0.03}, "threshold_shift_V": -1.348, "largest_force_left_eV_per_angstrom": 0.1, "dopants": {"Ge": {"effective_coordination_number": 3.93, "oxygen_bond_angstrom": 1.757, "share_of_its_oxygens_on_Si": 0.32, "share_of_its_oxygens_on_Hf": 0.5}, "Pr": {"effective_coordination_number": 4.56, "oxygen_bond_angstrom": 2.39, "share_of_its_oxygens_on_Si": 0.4, "share_of_its_oxygens_on_Hf": 0.3}}, "Si_O_Si_bridges": 43, "oxygens_on_one_Si": 10, "O_O_bonds": 0}, "structure_from_the_learned_potentials": {"cell_angstrom": [10.5, 10.5, 29.0], "elements": "Si O O Si O O O O O O O O O O Si O O O O Si O Si O Si O O O Si O O Si O Si Si O O O O O Si O O Si Si Si Si Si O O O O O O Si Si O O O Si Si Si Si O O O O O O Si Si O O O O O Hf O O Hf Hf O O O Hf Hf O Hf O Hf O O Hf O O O O O O O O O O Hf Hf O Hf O Hf Hf Hf O O Hf O O O O O O O O Hf O O O O O O Hf O O Hf O Hf Hf O Hf O Hf Hf Hf O O O Ge O O O Ge Ge O O Ge Pr Ge O O O O Pr O O O O O O Ge", "tags": "01100000110010110111111101010010011001101110101111100110110000110000011012222112121222122211122222122121112111112111221112112121122211112221212211111111111111111111111", "positions_angstrom": [[5.218, 5.362, 7.865], [1.442, 5.982, 11.232], [8.492, 3.694, 9.212], [4.324, 3.213, 5.976], [1.137, 1.319, 5.792], [6.629, 0.207, 5.994], [0.399, 10.289, 7.946], [4.559, 6.758, 7.306], [2.978, 4.438, 9.846], [7.656, 10.339, 17.277], [2.836, 3.386, 5.334], [2.194, 7.564, 6.522], [0.788, 8.128, 9.835], [7.838, 1.337, 8.111], [1.865, 3.379, 9.207], [9.532, 6.1, 10.03], [4.456, 1.588, 6.105], [9.043, 9.325, 9.6], [7.556, 9.948, 11.679], [2.211, 2.031, 11.698], [5.662, 5.663, 9.387], [4.614, 9.579, 9.248], [3.945, 10.31, 10.524], [8.97, 10.266, 10.924], [0.028, 6.51, 5.373], [2.344, 0.668, 12.58], [10.154, 7.907, 7.527], [0.227, 6.924, 10.792], [5.563, 3.87, 5.1], [4.366, 4.037, 7.398], [4.322, 3.644, 12.884], [4.326, 9.26, 6.153], [7.028, 4.199, 5.802], [9.606, 4.83, 8.978], [10.222, 7.561, 12.224], [3.38, 8.829, 8.518], [7.637, 2.713, 6.01], [5.667, 8.419, 9.715], [8.413, 3.372, 12.532], [1.472, 2.885, 6.07], [3.939, 6.809, 10.827], [10.301, 10.076, 11.827], [0.537, 8.928, 12.743], [0.607, 7.782, 6.204], [2.971, 5.546, 11.075], [0.201, 0.11, 6.324], [6.536, 10.324, 12.893], [6.545, 6.776, 11.666], [0.204, 4.323, 17.059], [1.004, 2.901, 12.352], [5.007, 9.693, 12.893], [1.792, 2.91, 7.662], [9.182, 0.542, 6.013], [5.544, 6.933, 10.44], [8.039, 2.176, 9.484], [9.522, 5.233, 7.423], [6.778, 2.392, 10.512], [1.933, 2.018, 10.098], [10.381, 8.952, 8.759], [7.81, 1.194, 6.51], [5.103, 0.162, 6.546], [3.623, 8.076, 7.092], [0.483, 4.152, 9.408], [9.059, 1.314, 10.422], [5.194, 0.178, 8.154], [0.514, 9.245, 5.489], [6.644, 5.122, 7.097], [0.252, 3.848, 5.597], [9.777, 5.136, 5.836], [6.953, 2.726, 12.09], [3.418, 4.976, 12.573], [8.309, 4.967, 5.114], [5.784, 5.9, 14.844], [5.457, 8.529, 22.076], [5.458, 5.81, 21.891], [1.96, 7.064, 23.473], [1.959, 5.81, 21.891], [8.663, 5.422, 18.319], [9.298, 0.002, 18.74], [5.455, 1.809, 23.464], [7.072, 9.982, 19.989], [3.705, 0.516, 23.829], [3.615, 9.861, 20.3], [7.206, 9.646, 22.361], [0.207, 4.401, 22.379], [1.954, 3.284, 22.082], [3.587, 1.725, 15.87], [7.204, 2.956, 23.899], [8.954, 1.809, 23.467], [8.957, 3.287, 22.086], [4.037, 4.537, 20.11], [7.559, 3.294, 18.662], [7.035, 4.493, 20.201], [7.206, 8.21, 23.895], [1.95, 0.56, 21.878], [8.961, 5.815, 21.897], [8.954, 0.562, 21.878], [1.959, 8.531, 22.075], [1.931, 5.676, 18.565], [0.205, 2.955, 23.9], [5.455, 0.558, 21.877], [2.157, 8.64, 12.396], [3.707, 4.399, 22.371], [5.464, 5.982, 19.862], [10.488, 0.289, 17.199], [3.466, 9.344, 17.143], [3.708, 8.212, 23.894], [3.764, 3.09, 18.846], [6.947, 8.471, 18.484], [2.111, 0.568, 19.721], [7.108, 7.221, 20.076], [0.242, 7.455, 20.377], [5.458, 7.062, 23.474], [8.927, 8.399, 18.662], [2.105, 8.869, 18.468], [3.705, 1.795, 20.327], [7.204, 0.514, 23.834], [3.71, 5.767, 23.846], [5.763, 2.284, 18.722], [7.908, 3.598, 16.69], [10.334, 4.368, 14.259], [3.708, 9.647, 22.357], [2.571, 10.368, 15.639], [8.774, 1.9, 19.094], [7.208, 5.767, 23.851], [0.287, 10.314, 20.086], [8.958, 8.533, 22.083], [10.35, 4.676, 20.156], [9.084, 6.565, 19.946], [5.457, 3.283, 22.08], [0.215, 5.768, 23.854], [1.954, 1.809, 23.466], [4.034, 7.271, 20.039], [5.276, 0.475, 19.744], [0.587, 0.455, 15.358], [9.774, 1.454, 14.177], [0.209, 9.649, 22.359], [0.202, 0.514, 23.834], [8.96, 7.066, 23.48], [2.094, 7.273, 19.768], [7.207, 4.401, 22.376], [6.568, 8.274, 16.311], [3.705, 2.956, 23.895], [0.212, 8.212, 23.893], [10.018, 2.934, 13.35], [6.467, 1.447, 12.942], [3.825, 7.574, 16.235], [5.853, 6.436, 17.862], [3.416, 9.842, 12.118], [9.012, 4.96, 16.642], [3.739, 2.595, 11.811], [5.916, 3.916, 12.566], [6.679, 10.021, 15.883], [1.912, 4.503, 15.279], [5.425, 6.871, 16.19], [5.169, 9.505, 18.258], [8.767, 6.181, 15.488], [3.54, 3.496, 16.879], [4.023, 3.127, 14.368], [7.634, 5.888, 13.48], [1.677, 2.232, 15.36], [0.337, 9.265, 14.283], [1.674, 2.785, 19.02], [3.332, 0.937, 17.918], [5.162, 0.368, 15.828], [7.285, 9.84, 14.253], [0.824, 4.31, 18.773]]}, "structure_after_r2SCAN": {"cell_angstrom": [10.5, 10.5, 29.0], "elements": "Si O O Si O O O O O O O O O O Si O O O O Si O Si O Si O O O Si O O Si O Si Si O O O O O Si O O Si Si Si Si Si O O O O O O Si Si O O O Si Si Si Si O O O O O O Si Si O O O O O Hf O O Hf Hf O O O Hf Hf O Hf O Hf O O Hf O O O O O O O O O O Hf Hf O Hf O Hf Hf Hf O O Hf O O O O O O O O Hf O O O O O O Hf O O Hf O Hf Hf O Hf O Hf Hf Hf O O O Ge O O O Ge Ge O O Ge Pr Ge O O O O Pr O O O O O O Ge", "tags": "01100000110010110111111101010010011001101110101111100110110000110000011012222112121222122211122222122121112111112111221112112121122211112221212211111111111111111111111", "positions_angstrom": [[5.218, 5.362, 7.865], [1.357, 5.986, 11.195], [8.384, 3.733, 9.201], [4.324, 3.213, 5.976], [1.137, 1.319, 5.792], [6.629, 0.207, 5.994], [0.399, 10.289, 7.946], [4.559, 6.758, 7.306], [2.889, 4.451, 9.807], [7.385, 10.558, 17.127], [2.836, 3.386, 5.334], [2.194, 7.564, 6.522], [0.775, 8.13, 9.827], [7.838, 1.337, 8.111], [1.789, 3.364, 9.207], [9.476, 6.116, 9.994], [4.456, 1.588, 6.105], [9.024, 9.343, 9.561], [7.477, 9.951, 11.603], [2.085, 2.026, 11.684], [5.635, 5.655, 9.388], [4.6, 9.592, 9.249], [3.907, 10.33, 10.506], [8.9, 10.286, 10.882], [0.028, 6.51, 5.373], [2.273, 0.667, 12.552], [10.154, 7.907, 7.527], [0.156, 6.942, 10.77], [5.563, 3.87, 5.1], [4.366, 4.037, 7.398], [4.168, 3.686, 12.84], [4.326, 9.26, 6.153], [7.028, 4.199, 5.802], [9.54, 4.828, 8.977], [10.139, 7.588, 12.177], [3.38, 8.829, 8.518], [7.637, 2.713, 6.01], [5.643, 8.423, 9.703], [8.209, 3.343, 12.383], [1.472, 2.885, 6.07], [3.878, 6.818, 10.766], [10.239, 10.106, 11.77], [0.439, 8.954, 12.709], [0.607, 7.782, 6.204], [2.887, 5.575, 11.017], [0.201, 0.11, 6.324], [6.423, 10.32, 12.791], [6.495, 6.791, 11.641], [-0.02, 4.534, 16.842], [0.872, 2.896, 12.335], [4.929, 9.61, 12.826], [1.792, 2.91, 7.662], [9.182, 0.542, 6.013], [5.499, 6.94, 10.424], [7.954, 2.206, 9.464], [9.522, 5.233, 7.423], [6.613, 2.394, 10.38], [1.825, 1.996, 10.083], [10.381, 8.952, 8.759], [7.81, 1.194, 6.51], [5.103, 0.162, 6.546], [3.623, 8.076, 7.092], [0.384, 4.091, 9.405], [8.953, 1.352, 10.428], [5.194, 0.178, 8.154], [0.514, 9.245, 5.489], [6.644, 5.122, 7.097], [0.252, 3.848, 5.597], [9.777, 5.136, 5.836], [6.747, 2.715, 11.963], [3.288, 5.027, 12.528], [8.309, 4.967, 5.114], [5.605, 6.006, 14.701], [5.19, 8.798, 21.86], [5.191, 6.079, 21.676], [1.693, 7.334, 23.257], [1.692, 6.08, 21.676], [8.404, 5.656, 18.088], [8.967, 0.267, 18.663], [5.188, 2.078, 23.249], [6.832, 10.279, 19.771], [3.438, 0.785, 23.614], [3.334, 10.136, 20.076], [6.939, 9.916, 22.146], [-0.06, 4.671, 22.163], [1.687, 3.553, 21.867], [3.306, 1.799, 15.784], [6.936, 3.225, 23.683], [8.686, 2.078, 23.252], [8.689, 3.556, 21.87], [3.766, 4.804, 19.934], [7.262, 3.581, 18.405], [6.792, 4.751, 19.982], [6.939, 8.48, 23.679], [1.683, 0.83, 21.662], [8.694, 6.084, 21.682], [8.686, 0.831, 21.663], [1.692, 8.8, 21.859], [1.711, 5.78, 18.438], [-0.063, 3.225, 23.685], [5.188, 0.827, 21.662], [2.058, 8.653, 12.366], [3.439, 4.668, 22.156], [5.201, 6.236, 19.659], [10.21, 0.5, 17.128], [3.19, 9.398, 17.065], [3.441, 8.482, 23.678], [3.483, 3.366, 18.672], [6.695, 8.705, 18.31], [1.812, 0.859, 19.545], [6.832, 7.48, 19.904], [-0.036, 7.665, 20.18], [5.19, 7.332, 23.258], [8.66, 8.646, 18.508], [1.792, 8.914, 18.286], [3.439, 2.074, 20.135], [6.936, 0.784, 23.618], [3.443, 6.037, 23.63], [5.457, 2.579, 18.484], [7.673, 3.849, 16.414], [9.987, 4.422, 14.061], [3.44, 9.916, 22.142], [2.304, 10.45, 15.591], [8.478, 2.212, 18.873], [6.94, 6.037, 23.636], [0.016, 10.538, 19.924], [8.69, 8.803, 21.868], [10.066, 4.891, 19.94], [8.808, 6.802, 19.734], [5.19, 3.552, 21.864], [-0.052, 6.037, 23.639], [1.686, 2.078, 23.25], [3.788, 7.545, 19.784], [4.982, 0.738, 19.517], [0.327, 0.517, 15.291], [9.523, 1.45, 14.036], [-0.059, 9.918, 22.144], [-0.065, 0.783, 23.619], [8.692, 7.335, 23.264], [1.822, 7.377, 19.646], [6.939, 4.67, 22.161], [6.296, 8.454, 16.168], [3.437, 3.226, 23.679], [-0.056, 8.481, 23.678], [9.804, 2.926, 13.227], [6.235, 1.432, 12.773], [3.604, 7.687, 16.082], [5.627, 6.537, 17.666], [3.336, 9.834, 12.085], [8.807, 5.191, 16.431], [3.593, 2.636, 11.77], [5.755, 3.924, 12.486], [6.431, 10.2, 15.733], [1.672, 4.541, 15.042], [5.215, 7.011, 16.008], [4.916, 9.721, 18.083], [8.631, 6.432, 15.288], [3.132, 3.645, 16.71], [3.826, 3.22, 14.315], [7.488, 5.734, 13.412], [1.408, 2.276, 15.157], [0.191, 9.287, 14.236], [1.371, 2.944, 18.848], [3.112, 1.102, 17.781], [4.934, 0.558, 15.594], [7.175, 9.965, 14.172], [0.535, 4.474, 18.571]]}, "notes_on_the_results": {"known_limit": "Where our DFT code holds a lanthanide's 4f shell in the core, it uses pslibrary's PAW files with an added f projector. That projector was set by agreement with VASP, so a repeat in VASP isn't wholly independent. "}, "run_times": ["melt and quench of 2 cells with the learned potential PET-MAD, 64 runs (167 atoms): 2,354 to 7,652 s each on 4 vCPUs (AMD EPYC, Intel Xeon).", "r²SCAN relaxation in our DFT code, 128 runs (167 atoms): 115 to 1,089 s each on 16 vCPUs (AMD EPYC, Intel Xeon).", "HSE06 single point in our DFT code, 4 runs (167 atoms): 449 to 905 s each on 16 vCPUs (AMD EPYC, Intel Xeon)."]}